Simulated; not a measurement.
{"formula": "CuTcCl6", "space_group": "C2/m", "property": "magnetocrystalline anisotropy and orbital moments", "method": {"name": "r²SCAN with spin–orbit coupling, in the projected form, by second variation, without the spins' canting", "program": "dft", "known_error": "Our tests hardly cover such a crystal, and so don't give its error. r²SCAN has no unique form for spins that can tilt. On 60 random magnets with small cells, in the DFT code but with older PAW data and coarser k-meshes, the spin–orbit part in its multicollinear form, which we trust less, differed from the projected form's by a median of 21%, and had the other sign for 6."}, "notes": ["These values belong to the calculated collinear order, which may well not be the real one, and another order would have others.", "With 4d and 5d ions we have set three insulators against measurements, whose sizes are uncertain by a factor of two or three. For SrRu₂O₆ and NaOsO₃ r²SCAN gave the measured easy axis, but a smaller size, by up to about five times, or fifteen with canting left out. For (NH₄)₂ReF₆, with rubidium standing in for its ammonium, it gave about twice the size that a powder's susceptibility suggests, and the other sign.", "The anisotropy is for 0 K, and includes the dipolar energy. We haven't tested the orbital moments against measurements.", "An element's sites are numbered as they come in the structure.", "The remaining notes are on the crystal's structure and ground state.", "A non-collinear magnetic order, of which none was calculated, may be lower.", "r²SCAN+U+rVV10 can choose the wrong magnetic order, or give one to a crystal that really has none."], "caution": "Some of these results are doubtful; see the notes after them.", "values": {"anisotropy_constant_MJ_per_m3": 0.44, "anisotropy_energy_meV_per_magnetic_atom": 0.25, "easy_axis": "[0.03 1 −0.02]", "hard_axis": "[1 −0.02 −0.84]", "direction_is_clear_of_the_known_error": null, "orbital_moments_μB": {"spins along [0.03 1 −0.02]": {"Cu": 0.024, "Tc": -0.017, "Cl1": 0.007, "Cl2": 0.003}, "spins along [0.93 0 1]": {"Cu": 0.025, "Tc": -0.017, "Cl1": 0.007, "Cl2": 0.003}}}, "structure": {"cell": {"a": 6.145, "b": 10.411, "c": 6.159, "beta": 112.97}, "sites": [["Cu", "2a", 0, 0, 0], ["Tc", "2d", 0, 0.5, 0.5], ["Cl", "4i", 0.2754, 0, 0.7265], ["Cl", "8j", 0.2402, 0.1549, 0.2425]], "relaxed_in": "r²SCAN+U+rVV10 (U = 3 eV on Cu)", "starting_structure": "a calculated one from the Alexandria database"}, "ground_state": {"method": "r²SCAN+U+rVV10", "program": "dft", "energy_above_hull_meV_per_atom": 26, "magnetic_order": "antiferromagnetic"}, "notes_on_the_results": {"notes": ["In the calculated order, spins are parallel out to 3.40 Å, and opposed in all of the Cu–Tc pairs at 5.13 Å and in half of the Cu–Cu pairs at 6.04 Å. The real crystal's pattern can be another.", "These values may be far off, even in sign, since it is an insulator whose Cu has 5 of one spin's d orbitals, and 4 of the other's, over 80% full.", "Spin–orbit coupling is added to the collinear state by second variation. In r²SCAN the spin moments within atomic spheres are Cu ±0.60, Tc ±1.97, Cl1 ±0.10, Cl2 ±0.11 μB. This calculation leaves out the U, so its moments and gap differ from the ground state's. The magnetic atoms are taken to be those of Cu and Tc. Without spin–orbit coupling, and on a rough k-mesh, the gap is about 0.4 eV.", "The easiest direction comes out as [0.03 1 −0.02]. Spins along [0.93 0 1] cost 0.247 meV per magnetic atom more, and along [1 −0.02 −0.84], the hardest, 0.363. The barrier between the first two is K = 0.44 MJ/m³. In our tests on insulators semilocal functionals have missed by as much as this K, so which direction is easiest is in some doubt. The order has less symmetry than the crystal, and this is for the domain whose spins are reversed by the shortest step along [1 −1 0] and kept by that along [110].", "In meV per magnetic atom, the energy along [0.93 0 1] less that along [0.03 1 −0.02] is made of +0.253 from spin–orbit coupling in second variation and −0.006 from the dipolar fields between the atoms (without a sample's shape). Half the change in each element's spin–orbit energy is Cu −0.008, Tc +0.236, Cl +0.028. That splits what two elements cause together equally between them, and would add up to the first part if second order were exact.", "Orbital moments are means over a site's atoms, projected on orthogonalised (Löwdin) atomic orbitals, in second variation, and positive where parallel to the atom's spin.", "The dipolar part is summed over the spin density of the run without spin–orbit coupling. It leaves out each atom's field on itself, taking an atom to be all the points that lie nearest to it. With touching spheres as the atoms, it would be −0.004 meV per magnetic atom, in place of −0.006.", "In its projected form, r²SCAN sees the spin density only along the direction that is being tested, so a tilt of the spins away from that direction has no exchange field. Symmetry lets the spins cant when they lie along some of these directions. The projected form leaves out the energy of that canting, which can exceed the whole anisotropy, and reverse its sign. Second variation in the multicollinear form, which includes canting but can also give an ion a false anisotropy, above all one of spin ½, would make the whole energy along [0.93 0 1] less that along [0.03 1 −0.02] +0.258 meV per magnetic atom, in place of +0.247.", "The finest k-mesh has 480 points, with a smearing of 0.05 eV. The directions are compared by their free energies at that smearing. The PAW data and the cutoff, of 528 eV, are the defaults of the DFT code.", "The remaining notes are on the crystal's structure and ground state.", "The crystal has moments on Tc, which has no U, and in our tests on such compounds the gap in r²SCAN+U+rVV10 was typically a third of HSE06's."]}, "run_times": {"this_property": ["r²SCAN single point (16 atoms, 60 k-points, spin-polarised): 26 s on 8 vCPUs (Intel Xeon).", "NumPy and SciPy, dipolar sum over the spin density: 9 s on 8 vCPUs (Intel Xeon).", "r²SCAN single point with force-theorem magnetic anisotropy, continued from the converged state, 2 runs (16 atoms, 60 k-points, 480-point k-mesh for the non-self-consistent bands, spin-polarised): 6.9 to 7.4 min each on 8 vCPUs (Intel Xeon).", "Together these used 2.0 vCPU-hours."]}}